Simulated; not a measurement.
{"formula": "AgNi4S8", "space_group": "F-43m", "property": "a calculation that gave no result", "of": {"calculation": "the spins' linear response", "settings": {"transition": "Curie", "functional": "r2SCAN"}}, "method": {"name": "the spins' linear response, for the crystal as relaxed in r²SCAN", "program": "dft"}, "caution": "The crystal's structure or ground state is in some doubt; see the notes after the results.", "structure": {"cell": {"a": 9.66}, "sites": [["Ag", "4a", 0, 0, 0], ["Ni", "16e", 0.3776, 0.3776, 0.3776], ["S", "16e", 0.1425, 0.1425, 0.1425], ["S", "16e", 0.6115, 0.6115, 0.6115]], "relaxed_in": "r²SCAN", "starting_structure": "a calculated one from the Alexandria database"}, "ground_state": {"method": "r²SCAN", "program": "dft", "energy_above_hull_meV_per_atom": 96, "magnetic_order": "ferromagnetic", "kind_of_order_is_decided_in_this_method": false}, "notes_on_the_results": {"notes": ["The calculation in r²SCAN gave no ordering temperature. In this calculation the moments die, so there is nothing to couple.", "The remaining notes are on the crystal's structure and ground state.", "The magnetic order is undecided, since the lowest states are too close to rank with confidence. DFT often gives a metal weak moments that the real one lacks, so this one's may not be real."]}, "run_times": {"this_calculation": ["r²SCAN single point (13 atoms, 4×4×4 k-mesh, spin-polarised, light settings): 20 s on 4 vCPUs (Intel Xeon)."]}}